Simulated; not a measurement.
{"formula": "Zr4IrZn3", "space_group": "Pmmm", "property": "electric field gradients and quadrupole couplings", "method": {"name": "r²SCAN", "program": "dft", "known_error": "These runs use's own PAW data, which differ from the ground state's."}, "notes": ["The gradients are for atoms at rest. Vzz is the tensor's principal value of largest size. A coupling is the size of eQVzz/h, for the isotope's tabulated quadrupole moment Q (Stone, IAEA, INDC(NDS)-0833, 2021). A site's number counts its element's sites in the structure's order.", "Spin–orbit coupling is left out, which can move the gradients at and beside Ir. In our tests it moved some heavy elements' by next to nothing, and Bi's in Bi₂Se₃ by over half."], "caution": "Some of these results are doubtful; see the notes after them.", "values": {"sites": {"Zr1": {"Vzz_1e21_V_per_m2": -7.69, "asymmetry": 0.81, "isotope": "91Zr", "quadrupole_coupling_size_MHz": 32.7, "highest_NQR_line_MHz": 8.93}, "Zr2": {"Vzz_1e21_V_per_m2": -0.7, "asymmetry": 0.75, "isotope": "91Zr", "quadrupole_coupling_size_MHz": 2.96, "highest_NQR_line_MHz": 0.817}, "Zr3": {"Vzz_1e21_V_per_m2": -3.28, "asymmetry": 0.42, "isotope": "91Zr", "quadrupole_coupling_size_MHz": 13.9, "highest_NQR_line_MHz": 4.05}, "Ir": {"Vzz_1e21_V_per_m2": 13.1, "asymmetry": 0.71, "Vzz_axis": "along a", "isotope": "191Ir", "quadrupole_coupling_size_MHz": 258, "highest_NQR_line_MHz": 140}, "Zn1": {"Vzz_1e21_V_per_m2": -0.26, "asymmetry": 0.61, "isotope": "67Zn", "quadrupole_coupling_size_MHz": 0.756, "highest_NQR_line_MHz": 0.213}, "Zn2": {"Vzz_1e21_V_per_m2": -1.22, "asymmetry": 0.66, "isotope": "67Zn", "quadrupole_coupling_size_MHz": 3.6, "highest_NQR_line_MHz": 1.01}}}, "structure": {"cell": {"a": 3.397, "b": 4.65, "c": 9.218}, "sites": [["Zr", "1a", 0, 0, 0], ["Zr", "1c", 0, 0, 0.5], ["Zr", "2r", 0, 0.5, 0.2441], ["Ir", "1f", 0.5, 0.5, 0], ["Zn", "1h", 0.5, 0.5, 0.5], ["Zn", "2s", 0.5, 0, 0.2544]], "relaxed_in": "r²SCAN", "starting_structure": "a calculated one from the Alexandria database"}, "ground_state": {"method": "r²SCAN", "program": "dft", "energy_above_hull_meV_per_atom": 44, "magnetic_order": "none"}, "notes_on_the_results": {"notes": ["By Löwdin's projections in the DFT code, Ir's d orbitals hold 8.00 electrons, and dxy + dx²−y² − (dxz + dyz)/2 − dz² is −0.07, with z along the axis of Vzz. These counts move charge from anions to cations, so they compare only between sites with like neighbours, and to about 0.03 electron. A positive imbalance makes Vzz more positive, but uneven p orbitals, which aren't counted, often outweigh it.", "The gradient at Ir is less sure than the known error says.", "At Zr1, Zr2, Zr3, Zn1 and Zn2, a coarser mesh of k-points may change the gradient by up to a quarter, or by 0.04 × 10²¹ V/m² where it is small.", "Where the asymmetry is near 1, Vzz's sign and axis say little."]}, "run_times": {"this_property": ["r²SCAN single point with electric field gradients (8 atoms, 2,744 k-points): 82 s on 4 vCPUs (Intel Xeon).", "r²SCAN single point with electric field gradients on a coarser k-mesh as a check (8 atoms, 1,260 k-points): 30 s on 4 vCPUs (Intel Xeon).", "r²SCAN single point (8 atoms, 616 k-points): 37 s on 4 vCPUs (AMD EPYC).", "Together these used 9.9 vCPU-minutes."]}}